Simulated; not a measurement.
{"formula": "Ca2La", "space_group": "Cmcm", "property": "magnetic moments under pressure", "method": {"name": "r²SCAN, from cells of slightly less and more volume with the shape and atoms relaxed, at 0 K", "program": "dft", "known_error": "In our tests of r²SCAN on three strongly magnetic metals, the net moment's fall with pressure was within 12% of the measured one in two of them, but three times too small in YFe₂, and in 29 crystals whose d ln m/d ln V was 1 or more, another meta-GGA found no magnetic order in half, and typically differed by a factor of two in the rest."}, "notes": ["The remaining notes are on the crystal's structure and ground state.", "r²SCAN can give a metal moments that are too large, or that the real one lacks, and can choose the wrong order."], "structure": {"cell": {"a": 3.821, "b": 20.691, "c": 6.266}, "sites": [["Ca", "4c", 0, 0.0563, 0.25], ["Ca", "4c", 0, 0.3867, 0.25], ["La", "4c", 0, 0.7245, 0.25]], "relaxed_in": "r²SCAN", "starting_structure": "a calculated one from the Alexandria database"}, "values": {"log_moment_slope_with_log_volume": 0.51, "hydrostatic_bulk_modulus_GPa": 19.8}, "ground_state": {"method": "r²SCAN", "program": "dft", "energy_above_hull_meV_per_atom": 16, "magnetic_order": "ferromagnetic"}, "notes_on_the_results": {"notes": ["With 2% less and more volume (steps of 0.02 in ln V), and the shape and atoms relaxed, in the same magnetic order, the pressure changes by +0.41 and −0.38 GPa, which is a bulk modulus of 19.8 GPa. Each 1% of volume changes a by 0.31%, b by 0.32% and c by 0.37%.", "The integral of the spin density's size, which is 0.62 μB per atom, changes by −0.98% when squeezed and by +1.06% when stretched, so d ln m/d ln V is 0.51. The net moment changes by −0.013 and +0.014 μB per formula unit."]}, "run_times": {"this_property": ["r²SCAN relaxation in a fixed cell, 8 runs (6 atoms, 360 k-points, spin-polarised): from 27 s (1 step) to 99 s (2 steps) on 16 vCPUs, summing to 6.0 min."]}}